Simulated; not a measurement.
{"formula": "K3YV2O8", "space_group": "P-3m1", "property": "spin–orbit splittings at the band edges", "method": {"name": "r²SCAN with spin–orbit coupling", "program": "dft", "known_error": "In our tests on 11 semiconductors with no atom heavier than tellurium, r²SCAN's split-off energies were typically 5% under the measured ones (in Carrier and Wei, arXiv:cond-mat/0403409), while its gaps are usually too narrow, and its spin splittings have had only one test against measurement (Sakano et al., arXiv:1205.3005)."}, "notes": ["The bands, and so the gap, were made self-consistent with spin–orbit coupling, with no atom moved.", "The crystal has an inversion, which with time reversal keeps every level twofold, so no band's spins are split.", "The remaining notes are on the crystal's structure and ground state.", "A real form can lie above another if it is made at high pressure or temperature. DFT can also misrank two forms, as r²SCAN puts rutile above anatase, and hcp Co above bcc.", "In a chromate or an alkali metal's vanadate, the gap in r²SCAN can be too wide, as four were by 15 to 23% in our tests."], "values": {"r²SCAN_gap_without_the_coupling_eV": 3.8, "r²SCAN_gap_with_the_coupling_eV": 3.79, "valence_top_at": "M", "conduction_bottom_at": "Γ", "valence_spin_splitting_meV": 0, "valence_spin_splitting_coefficient_α_eV_Å": 0, "conduction_spin_splitting_meV": 0, "conduction_spin_splitting_coefficient_α_eV_Å": 0}, "structure": {"cell": {"a": 5.919, "c": 7.523}, "sites": [["K", "1a", 0, 0, 0], ["K", "2d", "1/3", "2/3", 0.3178], ["Y", "1b", 0, 0, 0.5], ["V", "2d", "1/3", "2/3", 0.7608], ["O", "2d", "1/3", "2/3", 0.9794], ["O", "6i", 0.1751, 0.8249, 0.679]], "relaxed_in": "r²SCAN", "starting_structure": "a measured one from the Crystallography Open Database"}, "ground_state": {"method": "r²SCAN", "program": "dft", "energy_above_hull_meV_per_atom": 6, "magnetic_order": "none"}, "notes_on_the_results": {"notes": ["Without the coupling, neither edge is a threefold level that lies clear of the other bands, so no split-off energy is given.", "The remaining notes are on the crystal's structure and ground state.", "The crystal lies 6 meV per atom above another structure of this formula, one built by analogy with a form of K₃NdV₂O₈, in space group P2_1/m."]}, "run_times": {"this_property": ["r²SCAN+SOC single point with band energies (14 atoms, 48 k-points, with a search for the band edges over many further k-points): 9 s on 16 vCPUs (AMD EPYC)."]}}